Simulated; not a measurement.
{"formula": "C13H6F4I2N2S", "space_group": "P-1", "property": "Bader charges", "method": {"name": "r²SCAN+rVV10, with Bader's analysis of the density", "program": "our DFT code", "known_error": "In our tests on over 100 crystals, our DFT code's and VASP's mean charges of an element differed by 0.01 e in the median, and by about 0.3 e at most, in perchlorates, where our DFT code's match a calculation with all the electrons."}, "notes": ["Sites are numbered by element in the order of the structure's list, and are given only where an element's atoms differ by 0.05 e or more.", "A Bader charge is not an oxidation state: in a salt it's usually smaller, and in an alloy it also counts how the atoms share the space.", "Our own script averages the atoms' charges, and gives any maximum of the density on a bond between two like atoms of a non-metal or metalloid to those atoms.", "The values leave out spin–orbit coupling.", "The remaining notes are on the crystal's structure and ground state.", "In a crystal of molecules, the gap in r²SCAN+rVV10 was typically 35 to 45% narrower than by G₀W₀ in our tests."], "values": {"mean_charges_e": {"C": 0.29, "H": 0.21, "N": -1.33, "S": -0.11, "I": 0.22, "F": -0.68}, "charges_of_unlike_sites_e": {"C1": -0.16, "C2": 0.63, "C3": 0.79, "C4": -0.15, "C5": 0.64, "C6": 0.61, "C7": 0.64, "C8": 0.41, "C9": 0.4, "C10": -0.02, "C11": -0.02, "C12": 0.02, "C13": 0.02, "H1": 0.5, "H2": 0.5, "H3": 0.05, "H4": 0.06, "H5": 0.07, "H6": 0.07}, "mean_basin_volumes_Å3": {"C": 9.6, "H": 5.8, "N": 14.1, "S": 31.2, "I": 44.4, "F": 16.0}}, "structure": {"cell": {"a": 7.934, "b": 8.471, "c": 12.323, "alpha": 87.93, "beta": 83.83, "gamma": 67.54}, "sites": [["C", "2i", 0.0187, 0.2267, 0.0266], ["C", "2i", 0.0579, 0.1918, 0.1342], ["C", "2i", 0.1008, 0.7124, 0.5365], ["C", "2i", 0.139, 0.123, 0.9431], ["C", "2i", 0.211, 0.0535, 0.1604], ["C", "2i", 0.2911, 0.9843, 0.9705], ["C", "2i", 0.3272, 0.9479, 0.0781], ["C", "2i", 0.3469, 0.5355, 0.6132], ["C", "2i", 0.3533, 0.6989, 0.6089], ["C", "2i", 0.3716, 0.4073, 0.3064], ["C", "2i", 0.3801, 0.5695, 0.3006], ["C", "2i", 0.4795, 0.3983, 0.6588], ["C", "2i", 0.4949, 0.7304, 0.6482], ["H", "2i", 0.15, 0.4513, 0.554], ["H", "2i", 0.1617, 0.9315, 0.546], ["H", "2i", 0.2577, 0.3891, 0.275], ["H", "2i", 0.274, 0.6727, 0.2638], ["H", "2i", 0.4734, 0.2726, 0.6634], ["H", "2i", 0.5013, 0.8559, 0.6443], ["N", "2i", 0.1904, 0.5497, 0.5676], ["N", "2i", 0.1995, 0.8033, 0.561], ["S", "2i", 0.1023, 0.2118, 0.5179], ["I", "2i", 0.109, 0.1687, 0.7758], ["I", "2i", 0.2221, 0.5663, -0.0006], ["F", "2i", 0.0499, 0.7098, 0.784], ["F", "2i", 0.2457, 0.0214, 0.2639], ["F", "2i", 0.4101, 0.8814, 0.8935], ["F", "2i", 0.4742, 0.8148, 0.1029]], "relaxed_in": "r²SCAN+rVV10", "starting_structure": "a measured one from the Crystallography Open Database"}, "ground_state": {"method": "r²SCAN+rVV10", "program": "our DFT code", "energy_above_hull_meV_per_atom": 317, "magnetic_order": "none"}, "notes_on_the_results": {"notes": ["The basins leave out 2% of the cell, where the density is under 0.001 electrons per bohr³.", "The remaining notes are on the crystal's structure and ground state.", "Its volume ends 7% smaller than in the measured structure from which it began. The calculation leaves out thermal and zero-point expansion."]}, "run_times": {"this_property": ["Our DFT code, r²SCAN+rVV10 single point with Bader charges (56 atoms, 60 k-points): 52 s on 16 vCPUs (Intel Xeon)."]}}